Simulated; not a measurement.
{"formula": "Ag2B2SeS3", "space_group": "C2", "property": "point defect", "of": {"defect": "N on S's site", "site": ["S", "2b", 0, 0.296, 0.5]}, "method": {"name": "HSE06 supercell at one k-point, with the atoms held where r²SCAN left them after a search in PBEsol, and corrected for its size", "program": "VASP 6.6.1, with our DFT code for the band gap and the permittivities, and pydefect 0.10.1 for the correction"}, "notes": ["Charges from +1 to −1 were calculated, in a supercell of 48 atoms whose images lie 9.8 Å apart. There, at one mean-value k-point, away from Γ, VASP relaxed nine defect structures with PBEsol, and then, with r²SCAN, the best at each charge that the defect held. A relaxation stops, often at its first step in the second functional, once it is predicted to gain under 4 meV more in the first or 8 meV in the second, and that gain is counted. One that runs out of steps may have up to 50 meV left. The size correction (after Kumagai and Oba) uses a static permittivity of 9.3 to 10.5 by axis. Of two sites it is on the one that is lowest at a charge of −1, by 0.05 eV in PBEsol. Its other charges were started only there, and on another site its levels may differ.", "Only the nearest neighbours are listed, so longer bonds may be left out.", "The remaining notes are on the crystal's structure and ground state.", "r²SCAN puts Cu's and Ag's filled d levels too high, so such a compound's gap is typically 0.6 to 1.1 eV too narrow, and can close."], "caution": "Some of these results are doubtful; see the notes after them.", "values": {"host_band_gap_eV": 2.75, "stable_charges": [0, -1], "transition_levels": [{"charges": "0/-1", "above_valence_band_eV": null, "below_conduction_band_eV": null}]}, "structure": {"cell": {"a": 10.075, "b": 5.472, "c": 5.699, "beta": 121.21}, "sites": [["Ag", "4c", 0.1391, 0, 0.8991], ["B", "4c", 0.1289, 0.463, 0.3893], ["Se", "2a", 0, 0.6348, 0], ["S", "2b", 0, 0.296, 0.5], ["S", "4c", 0.2593, 0.2235, 0.3529]], "relaxed_in": "r²SCAN", "starting_structure": "a guess, made by putting other elements into a known structure and scaling its cell"}, "ground_state": {"method": "r²SCAN", "program": "our DFT code", "energy_above_hull_meV_per_atom": 83, "magnetic_order": "none"}, "notes_on_the_results": {"notes": ["VASP then ran HSE06 on three of the defect's structures and on the perfect cell, with the atoms held. Those are the states that were stable in r²SCAN or might become so, and the hybrid hasn't tested any other charge. The valence-band top is the perfect cell's highest level, moved by r²SCAN's step from its k-point to the true top, and the gap of 2.7 eV is HSE06's by our DFT code.", "A carrier is widely spread in the hybrid. In so small a cell its exchange with itself and the size correction then make its level too deep, so that isn't settled. In our tests such acceptors came out 0.15 to 0.35 eV deeper than measured.", "As the Fermi level rises through the gap, the defect's charge goes from 0 to −1. (0/−1) isn't settled, and came out 0.27 eV above the valence-band top and 2.48 eV below the conduction-band bottom. No positive state was found to be stable in the gap (though the crossing (+1/0) lies only 0.08 eV inside the valence band).", "Counting from the valence-band top, the study from r²SCAN's energies, in the same gap, has (0/−1) at 0.07 eV.", "At a charge of −1, it has 2 B at 1.42 Å and 2 Ag at 2.40 Å, where S had 2 B at 1.94 Å and 2 Ag at 2.54 Å, and lies 0.3 Å off the site. At a charge of 0, with one unpaired electron and 38% of the atoms' spin on one Se, one Ag and two S, it has 2 B at 1.42 Å and 2 Ag at 2.40 Å, where S had 2 B at 1.94 Å and 2 Ag at 2.54 Å, and lies 0.3 Å off the site.", "At a charge of 0 a carrier has a wide orbital, which in so small a cell gains up to 0.16 eV too much by exchange with itself, so it may be bound that much less.", "HSE06 often makes so wide a gap too narrow, by a few tenths of an eV or, in the widest, by over 2 eV, so levels may lie further from one edge or both than is given, and one just inside the true gap may be missed."], "on_the_method": {"known_error": "Only two deep acceptors' levels were checked, which were 0.06 and 0.13 eV deeper than measured."}}, "run_times": {"this_property": ["Our DFT code, r²SCAN single point (8 atoms, 72 k-points): 8 s on 4 vCPUs (Intel Xeon).", "Our DFT code, HSE06 single point with band energies (8 atoms, 75 k-points, bands at 6 k-points): 50 s on 16 vCPUs (Intel Xeon).", "Our DFT code, r²SCAN single point with band energies (8 atoms, 135 k-points, bands at 4 k-points): 12 s on 4 vCPUs (Intel Xeon).", "Our DFT code, r²SCAN DFPT Γ-point phonons, permittivity and Born charges with their ground state (8 atoms, 120 k-points, further k-points of its own for the field's response): 37 s on 16 vCPUs (AMD EPYC).", "pydefect, finite-size charge corrections, 11 runs: 2 s each on 4 vCPUs, summing to 22 s.", "Its runs, timed or not, include those on the perfect crystal, and the semilocal search for the defect's structures."]}}